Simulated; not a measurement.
{"formula": "YFeRuP2", "space_group": "I-4m2", "property": "Bader charges", "method": {"name": "r²SCAN, with Bader's analysis of the density", "program": "our DFT code", "known_error": "In our tests on over 100 crystals, our DFT code's and VASP's mean charges of an element differed by 0.01 e in the median, and by about 0.3 e at most, in perchlorates, where our DFT code's match a calculation with all the electrons."}, "notes": ["A Bader charge is not an oxidation state: in a salt it's usually smaller, and in an alloy it also counts how the atoms share the space.", "Our own script averages the atoms' charges, and gives any maximum of the density on a bond between two like atoms of a non-metal or metalloid to those atoms.", "Electrons between the atoms, as in an electride, count as an atom's unless the density has a maximum there.", "The remaining notes are on the crystal's structure and ground state.", "r²SCAN puts the magnetic metals Cr, Fe and Co too low in energy beside many of their compounds, so one that has been made can seem unstable, most of all where that element is among its competing phases."], "structure": {"cell": {"a": 3.92, "c": 9.57}, "sites": [["Y", "2a", 0, 0, 0], ["Fe", "2c", 0, 0.5, 0.25], ["Ru", "2d", 0, 0.5, 0.75], ["P", "4e", 0, 0, 0.3707]], "relaxed_in": "r²SCAN", "starting_structure": "a calculated one from the Alexandria database"}, "values": {"mean_charges_e": {"Y": 1.74, "Fe": 0.12, "Ru": -0.42, "P": -0.72}, "mean_basin_volumes_Å3": {"Y": 14.1, "Fe": 11.5, "Ru": 15.9, "P": 16.0}}, "ground_state": {"method": "r²SCAN", "program": "our DFT code", "energy_above_hull_meV_per_atom": 67, "magnetic_order": "none"}, "run_times": {"this_property": ["Our DFT code, r²SCAN single point with Bader charges (5 atoms, 1,200 k-points): 15 s on 4 vCPUs (AMD EPYC)."]}}